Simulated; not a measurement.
{"formula": "Ti3Si", "space_group": "P4_2/n", "property": "Raman spectrum", "method": {"name": "harmonic modes at Γ, from force constants by displacements in r²SCAN", "program": "The DFT code, with our own scripts for the modes and their symmetries", "known_error": "In our tests on 8 metals, half of 23 measured Raman lines were met within 2.1%, but three were 13 to 15% off."}, "notes": ["Only a few kinds of bond are examined in naming a mode's motion, so it may also stretch others.", "The lines' areas aren't calculated.", "Scattering by magnons is left out.", "The k-points can move a metal's low modes far: in our tests a denser mesh raised one by half in one metal, and made a large imaginary one real in another.", "The remaining notes are on the crystal's structure and ground state.", "r²SCAN can give a metal moments that are too large, or that the real one lacks, and can choose the wrong order."], "caution": "Some of these results are doubtful; see the notes after them.", "values": {"lines_allowed_by_symmetry": 36, "strongest_line_cm-1": null, "strongest_line_percent_of_area": null, "strongest_line_efficiency_1e-9_per_cm_per_sr": null, "total_efficiency_1e-9_per_cm_per_sr": null, "lines": [{"frequency_cm-1": 117, "symmetry": "Bg", "kinetic_energy_and_motion": "Ti 94%"}, {"frequency_cm-1": 121, "symmetry": "Ag", "kinetic_energy_and_motion": "Ti 90%"}, {"frequency_cm-1": 125, "symmetry": "Eg", "kinetic_energy_and_motion": "Ti 88%"}, {"frequency_cm-1": 128, "symmetry": "Ag", "kinetic_energy_and_motion": "Ti 85%"}, {"frequency_cm-1": 131, "symmetry": "Bg", "kinetic_energy_and_motion": "Ti 81%, Si 19%"}, {"frequency_cm-1": 136, "symmetry": "Eg", "kinetic_energy_and_motion": "Ti 85%"}, {"frequency_cm-1": 145, "symmetry": "Bg", "kinetic_energy_and_motion": "Ti 81%, Si 19%"}, {"frequency_cm-1": 155, "symmetry": "Eg", "kinetic_energy_and_motion": "Ti 87%"}, {"frequency_cm-1": 160, "symmetry": "Ag", "kinetic_energy_and_motion": "Ti 85%, Si 15%"}, {"frequency_cm-1": 167, "symmetry": "Bg", "kinetic_energy_and_motion": "Ti 95%"}, {"frequency_cm-1": 168, "symmetry": "Eg", "kinetic_energy_and_motion": "Ti 94%"}, {"frequency_cm-1": 182, "symmetry": "Ag", "kinetic_energy_and_motion": "Ti 86%"}, {"frequency_cm-1": 189, "symmetry": "Eg", "kinetic_energy_and_motion": "Ti 87%"}, {"frequency_cm-1": 196, "symmetry": "Bg", "kinetic_energy_and_motion": "Ti 85%"}, {"frequency_cm-1": 203, "symmetry": "Eg", "kinetic_energy_and_motion": "Ti 94%"}, {"frequency_cm-1": 210, "symmetry": "Ag", "kinetic_energy_and_motion": "Ti 99%"}, {"frequency_cm-1": 211, "symmetry": "Ag", "kinetic_energy_and_motion": "Ti 95%"}, {"frequency_cm-1": 214, "symmetry": "Bg", "kinetic_energy_and_motion": "Ti 98%"}, {"frequency_cm-1": 230, "symmetry": "Bg", "kinetic_energy_and_motion": "Ti 99%"}, {"frequency_cm-1": 232, "symmetry": "Ag", "kinetic_energy_and_motion": "Ti 96%"}, {"frequency_cm-1": 233, "symmetry": "Eg", "kinetic_energy_and_motion": "Ti 97%"}, {"frequency_cm-1": 240, "symmetry": "Eg", "kinetic_energy_and_motion": "Ti 99%"}, {"frequency_cm-1": 247, "symmetry": "Ag", "kinetic_energy_and_motion": "Ti 99%"}, {"frequency_cm-1": 251, "symmetry": "Bg", "kinetic_energy_and_motion": "Ti 100%"}, {"frequency_cm-1": 262, "symmetry": "Eg", "kinetic_energy_and_motion": "Ti 96%"}, {"frequency_cm-1": 264, "symmetry": "Ag", "kinetic_energy_and_motion": "Ti 94%"}, {"frequency_cm-1": 271, "symmetry": "Bg", "kinetic_energy_and_motion": "Ti 96%"}, {"frequency_cm-1": 350, "symmetry": "Eg", "kinetic_energy_and_motion": "Si 82%, Ti 18%; stretches Ti–Si"}, {"frequency_cm-1": 350, "symmetry": "Bg", "kinetic_energy_and_motion": "Si 82%, Ti 18%; stretches Ti–Si"}, {"frequency_cm-1": 356, "symmetry": "Ag", "kinetic_energy_and_motion": "Si 85%, Ti 15%; stretches Ti–Si"}, {"frequency_cm-1": 373, "symmetry": "Bg", "kinetic_energy_and_motion": "Si 73%, Ti 27%; stretches Ti–Si"}, {"frequency_cm-1": 374, "symmetry": "Ag", "kinetic_energy_and_motion": "Si 71%, Ti 29%; stretches Ti–Si"}, {"frequency_cm-1": 380, "symmetry": "Eg", "kinetic_energy_and_motion": "Si 73%, Ti 27%; stretches Ti–Si"}, {"frequency_cm-1": 383, "symmetry": "Bg", "kinetic_energy_and_motion": "Si 74%, Ti 26%; stretches Ti–Si"}, {"frequency_cm-1": 395, "symmetry": "Eg", "kinetic_energy_and_motion": "Si 72%, Ti 28%; stretches Ti–Si"}, {"frequency_cm-1": 400, "symmetry": "Ag", "kinetic_energy_and_motion": "Si 71%, Ti 29%; stretches Ti–Si"}], "optical_modes_by_where_symmetry_allows_them": {"Raman": "12Ag + 12Bg + 12Eg", "infrared": "11Au + 11Eu", "neither Raman nor infrared": "12Bu"}}, "structure": {"origin_choice": 2, "cell": {"a": 10.14, "c": 5.095}, "sites": [["Ti", "8g", 0.0334, 0.5704, 0.2464], ["Ti", "8g", 0.1068, 0.2203, 0.0289], ["Ti", "8g", 0.1414, 0.6677, 0.7167], ["Si", "8g", 0.0456, 0.2063, 0.536]], "relaxed_in": "r²SCAN", "starting_structure": "a calculated one from the Materials Project"}, "ground_state": {"method": "r²SCAN", "program": "dft", "energy_above_hull_meV_per_atom": 8, "magnetic_order": "antiferromagnetic"}, "notes_on_the_results": {"notes": ["In r²SCAN the crystal has no gap, so any laser would be in resonance.", "A separate calculation of its harmonic spectrum, by frozen waves, found no imaginary mode at its own wavevectors."]}, "run_times": {"this_property": ["r²SCAN finite-difference Γ-point phonons with their ground state (32 atoms, 180 k-points, spin-polarised): 4.1 h on 16 vCPUs (AMD EPYC)."]}}